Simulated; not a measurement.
{"formula": "LiMgGe", "space_group": "Pmmn", "property": "plasma frequency and Fermi velocity", "method": {"name": "r²SCAN", "program": "The DFT code and BoltzTraP2 26.3.1", "known_error": "In our tests on 28 metals, its plasma frequencies missed the measured ones by 13% in the median and were mostly too high, most of all in the magnets Fe and FeSn, at 1.7 and 2.6 times the measured."}, "notes": ["BoltzTraP2 interpolated the bands from 336 irreducible k-points. The sums over the Fermi surface are at 300 K, without spin–orbit coupling. The plasma frequency is Drude's, unscreened. All electrons are taken to have one mean free path λ, which isn't calculated. Correlations that make electrons heavier are left out."], "caution": "The crystal's structure or ground state is in some doubt; see the notes after the results.", "structure": {"origin_choice": 2, "cell": {"a": 3.239, "b": 4.288, "c": 7.502}, "sites": [["Li", "2a", 0.25, 0.25, 0.0298], ["Mg", "2b", 0.25, 0.75, 0.6223], ["Ge", "2b", 0.25, 0.75, 0.2534]], "relaxed_in": "r²SCAN", "starting_structure": "a calculated one from the Alexandria database"}, "values": {"plasma_frequency_eV": 5.59, "rms_fermi_velocity_1e5_m_per_s": 12.3, "resistivity_times_mean_free_path_1e-16_ohm_m2": 20.4, "lowest_plasma_frequency_eV": 1.33, "highest_plasma_frequency_eV": 8.69, "resistivity_times_mean_free_path_along_best_axis_1e-16_ohm_m2": 9.32, "resistivity_times_mean_free_path_along_worst_axis_1e-16_ohm_m2": 275}, "ground_state": {"method": "r²SCAN", "program": "dft", "energy_above_hull_meV_per_atom": 29, "magnetic_order": "none"}, "notes_on_the_results": {"notes": ["The plasma frequency is 8.69 eV along a, 4.04 along b and 1.33 along c, with a root mean square of 5.59. On their own k-mesh, these sums have 0.14 states per eV and atom at the Fermi level.", "The resistivity times λ is 9.32 × 10⁻¹⁶ Ω m² along a, 27.6 along b and 275 along c, with a harmonic mean of 20.4.", "The remaining notes are on the crystal's structure and ground state.", "Learned potentials relaxed some other structures of this formula and put them higher, and DFT didn't calculate them, so one may still be lower."]}, "run_times": {"this_property": ["r²SCAN single point with band energies (6 atoms, 432 k-points, bands at 135 k-points): 5 s on 4 vCPUs (AMD EPYC).", "r²SCAN single point with band energies, 2 runs (6 atoms, 432 k-points): 6 s (bands at 336 k-points) and 10 s (bands at 320 k-points) on 16 vCPUs (Intel Xeon).", "BoltzTraP2, band interpolation and Boltzmann transport, 2 runs (6 atoms): 5 s (3 bands, 135 irreducible k-points) and 8 s (5 bands, 336 irreducible k-points) on 4 vCPUs (AMD EPYC).", "Together these used 5.5 vCPU-minutes."]}}